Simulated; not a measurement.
{"formula": "BaPdNp2S4", "space_group": "Cmcm", "property": "electric field gradients and quadrupole couplings", "method": {"name": "r²SCAN", "program": "dft", "known_error": "In our tests on 74 crystals, none a known magnet or with a U, 83 quadrupole couplings lay typically 10% from the measured ones, but small ones can be far off, and in four salts with nearly degenerate d orbitals Fe's Mössbauer splittings were mostly 1.6 to 3 times too large."}, "notes": ["The gradients are for atoms at rest. Vzz is the tensor's principal value of largest size. A coupling is the size of eQVzz/h, for the isotope's tabulated quadrupole moment Q (Stone, IAEA, INDC(NDS)-0833, 2021). A site's number counts its element's sites in the structure's order.", "Spin–orbit coupling is left out, which can move the gradients at and beside Np. In our tests it moved some heavy elements' by next to nothing, and Bi's in Bi₂Se₃ by over half.", "The gradients are those of the magnetic state, whose order, uneven filling of the orbitals or slight distortion can give a site a gradient or an asymmetry that the structure's symmetry forbids. Where it makes a site's atoms differ, the largest is given. An NQR line leaves out the hyperfine field of that order, which would split it.", "The remaining notes are on the crystal's structure and ground state.", "A partly filled 5f shell has several states in r²SCAN, and a calculation can end in one that is up to 0.1 eV per atom above the lowest, with another gap and another ranking of the magnetic orders.", "The ground state's moments on neptunium are the spins alone, without the orbital moments that spin–orbit coupling brings. The real moments on neptunium, and their order, may be quite different, or they may vanish.", "r²SCAN puts the filled 5f levels of neptunium too high and the empty ones too low, so the real gap may be much wider than r²SCAN's.", "With spin–orbit coupling a gap in r²SCAN is usually too narrow, so it needn't be nearer the real one than the gap without.", "r²SCAN can choose the wrong magnetic order, or give one to a crystal that really has none."], "caution": "Some of these results are doubtful; see the notes after them.", "structure": {"cell": {"a": 4.106, "b": 13.703, "c": 13.914}, "sites": [["Ba", "4c", 0, 0.1124, 0.25], ["Pd", "4c", 0, 0.8431, 0.25], ["Np", "8f", 0, 0.367, 0.0672], ["S", "4a", 0, 0, 0], ["S", "4c", 0, 0.4469, 0.25], ["S", "8f", 0, 0.2691, 0.6112]], "relaxed_in": "r²SCAN", "starting_structure": "a calculated one from the Alexandria database"}, "values": {"sites": {"Ba": {"Vzz_1e21_V_per_m2": 6.21, "asymmetry": 0.27, "isotope": "137Ba", "quadrupole_coupling_size_MHz": 35.5, "highest_NQR_line_MHz": 17.9}, "Pd": {"Vzz_1e21_V_per_m2": null}, "Np": {"Vzz_1e21_V_per_m2": null}, "S1": {"Vzz_1e21_V_per_m2": 0.93, "asymmetry": 0.59, "Vzz_axis": "along a", "isotope": "33S", "quadrupole_coupling_size_MHz": 1.56, "highest_NQR_line_MHz": 0.823}, "S2": {"Vzz_1e21_V_per_m2": -4.26, "asymmetry": 0.84, "Vzz_axis": "along c", "isotope": "33S", "quadrupole_coupling_size_MHz": 7.14, "highest_NQR_line_MHz": 3.97}, "S3": {"Vzz_1e21_V_per_m2": 3.6, "asymmetry": 0.07, "Vzz_axis": "towards a neighbouring Pd", "isotope": "33S", "quadrupole_coupling_size_MHz": 6.04, "highest_NQR_line_MHz": 3.02}}}, "ground_state": {"method": "r²SCAN", "program": "dft", "energy_above_hull_meV_per_atom": 0, "magnetic_order": "antiferromagnetic"}, "notes_on_the_results": {"notes": ["In 10²¹ V/m², Vzz comes out as +3.49 (asymmetry 0.09) at Pd. That isn't given as a value, since it's what is left of large parts that cancel, on which our codes have disagreed.", "In 10²¹ V/m², Vzz comes out as +8.46 (asymmetry 0.69) at Np. That isn't given as a value, since the f shell may be partly filled, and this calculation can't be relied on for which of its orbitals are filled.", "By Löwdin's projections, S1's p orbital along the axis of Vzz holds 1.54 electrons, and the two across it 1.58 each on average; S2's p orbital along the axis of Vzz holds 1.56 electrons, and the two across it 1.53 each on average; S3's p orbital along the axis of Vzz holds 1.51 electrons, and the two across it 1.57 each on average. These counts move charge from anions to cations, so they compare only between sites with like neighbours, and to about 0.03 electron. In our tests an imbalance of under 0.2 electron followed the gradient poorly.", "Where the asymmetry is near 1, Vzz's sign and axis say little."]}, "run_times": {"this_property": ["r²SCAN single point with electric field gradients (16 atoms, 96 k-points, spin-polarised): 2.4 min on 16 vCPUs (Intel Xeon).", "r²SCAN single point (16 atoms, 96 k-points, spin-polarised): 89 s on 16 vCPUs (AMD EPYC).", "Together these used 62 vCPU-minutes."]}}